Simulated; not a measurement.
{"formula": "LuVO4", "space_group": "Cmcm", "property": "band gap under pressure", "method": {"name": "r²SCAN, from cells of slightly less and more volume with the shape and atoms relaxed, at 0 K", "program": "dft", "known_error": "In our tests of r²SCAN on nine mostly stiff crystals without moments, the gap's dE/d ln V was on average 1.0 eV from the measured one and its dE/dP 7 meV per GPa, though a soft crystal's error per GPa can be many times that."}, "notes": ["The remaining notes are on the crystal's structure and ground state.", "In our tests on thirteen oxides of pentavalent V, the gap in r²SCAN was from 13% narrower than the measured one to 30% wider, and more often wider."], "caution": "Some of these results are doubtful; see the notes after them.", "structure": {"cell": {"a": 5.764, "b": 8.593, "c": 6.925}, "sites": [["Lu", "4a", 0, 0, 0], ["V", "4c", 0, 0.3626, 0.25], ["O", "8f", 0, 0.2515, 0.053], ["O", "8g", 0.2439, 0.9746, 0.25]], "relaxed_in": "r²SCAN", "starting_structure": "a calculated one from the Open Quantum Materials Database"}, "values": {"gap_slope_with_pressure_meV_per_GPa": 0.8, "gap_slope_with_log_volume_eV": -0.06, "least_direct_gap_slope_with_log_volume_eV": -0.06, "hydrostatic_bulk_modulus_GPa": 73.3}, "measured": ["Measured on LuVO4 (I41/amd): bulk modulus 147 GPa (powder, high-pressure X-ray diffraction in methanol-ethanol).", "Measured on LuVO4 (I41/amd): pressure slope of the gap 18.9 meV/GPa (by optical absorption, on a single crystal)."], "ground_state": {"method": "r²SCAN", "program": "dft", "energy_above_hull_meV_per_atom": 77, "band_gap_eV": 3.62, "magnetic_order": "none"}, "notes_on_the_results": {"notes": ["With 2% less and more volume (steps of 0.02 in ln V), and the shape and atoms relaxed, the pressure changes by +1.48 and −1.45 GPa, which is a bulk modulus of 73.3 GPa. Each 1% of volume changes a by 0.08%, b by 0.64% and c by 0.28%.", "The r²SCAN gap changes by 0 meV when squeezed and by −2 meV when stretched, so dE/d ln V is −0.06 eV and dE/dP is 0.8 meV per GPa. The two sides differ, so that slope is rough.", "The gap stays direct, so the least direct gap has nearly the same slope.", "A slope of under 1 eV in the volume is within the method's error, so even its sign is unsure.", "The remaining notes are on the crystal's structure and ground state.", "The crystal lies 77 meV per atom above another structure of this formula, a measured one (COD 9013518) in space group I4_1/amd."]}, "run_times": {"this_property": ["r²SCAN relaxation in a fixed cell, 6 runs (12 atoms, 240 k-points): from 8 s (2 steps) to 17 s (4 steps) on 16 vCPUs, summing to 65 s.", "r²SCAN single point with band energies, 3 runs (12 atoms, bands at 32 k-points): from 10 s (60 k-points) to 11 s (48 k-points) on 4 vCPUs (AMD EPYC), summing to 31 s.", "Together these used 19 vCPU-minutes."]}}